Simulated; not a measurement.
{"formula": "As2Se3", "space_group": "P2_1/c", "property": "point defect", "of": {"defect": "interstitial Cu"}, "method": {"name": "HSE06 supercell at one k-point, with the atoms relaxed from where r²SCAN+rVV10 left them after a search in PBEsol, and corrected for its size, with r²SCAN+rVV10's changes of energy in a larger supercell of 120 atoms", "program": "VASP 6.6.1, with our DFT code for the band gap and the permittivities, and pydefect 0.10.1 for the correction", "known_error": "Twelve levels of V to Ni in five semiconductors, none an oxide or halide, lay 0.2 eV too near the valence band on average and up to 0.75; those tests had no larger supercell and no relaxation in the hybrid. This method failed a later check on impurities of many sorts, though it would have passed without the cases in Ge. It missed 11 of 52 measured levels, and we allowed at most a fifth. With each missed one put at a band edge, it was off by 17% of the gap on average, and a guess of mid-gap by 24%. That leaves out 54 more, which it hadn't settled or hadn't been run for. Of the 33 in hosts other than Ge it missed 2, and was off by 9%, against that guess's 24%."}, "notes": ["Charges from +3 to −1 were calculated, in a supercell of 60 atoms whose images lie 10.0 Å apart. There, at one mean-value k-point, away from Γ, VASP relaxed 62 defect structures with PBEsol, and then, with r²SCAN+rVV10, the best at each charge that the defect held. A relaxation stops, often at its first step in the second functional, once it is predicted to gain under 4 meV more in the first or 8 meV in the second, and that gain is counted. One that runs out of steps may have up to 50 meV left. The size correction (after Kumagai and Oba) uses a static permittivity of 7.4 to 14.9 by axis.", "Only its likeliest places were calculated, so a lower one may have been missed. Only the nearest neighbours are listed, so longer bonds may be left out.", "The remaining notes are on the crystal's structure and ground state.", "The gap in r²SCAN+rVV10 is typically 20 to 30% too narrow, by our tests."], "caution": "Some of these results are doubtful; see the notes after them.", "structure": {"cell": {"a": 4.327, "b": 10.001, "c": 12.799, "beta": 109.23}, "sites": [["As", "4e", 0.1074, 0.1756, 0.4892], ["As", "4e", 0.374, 0.1972, 0.7646], ["Se", "4e", 0.1291, 0.6195, 0.5972], ["Se", "4e", 0.3164, 0.0914, 0.3468], ["Se", "4e", 0.4409, 0.7022, 0.3782]], "relaxed_in": "r²SCAN+rVV10", "starting_structure": "a measured one from the Crystallography Open Database"}, "values": {"host_band_gap_eV": 2.07, "stable_charges": [1, -1], "transition_levels": [{"charges": "+1/-1", "above_valence_band_eV": 1.76, "below_conduction_band_eV": 0.31}]}, "ground_state": {"method": "r²SCAN+rVV10", "program": "our DFT code", "energy_above_hull_meV_per_atom": 0, "magnetic_order": "none"}, "notes_on_the_results": {"notes": ["VASP then relaxed the perfect cell and four of the defect's structures in HSE06, on the same lattice but without dispersion forces. The perfect cell's atoms moved by up to 0.04 Å, which gained 0.13 eV, and the defect's structures were given the same moves beforehand. The valence-band top is the perfect cell's highest level, moved by r²SCAN's step from its k-point to the true top. The gap of 2.07 eV is HSE06's by our DFT code on r²SCAN's structure, plus the 0.07 eV by which relaxing widened it at the cell's k-point.", "With r²SCAN+rVV10, VASP also relaxed the states that are stable or nearly so in a larger supercell, of 120 atoms whose images lie 15.7 Å apart, and corrected them likewise. That changed their energies by +0.02 eV at +2, −0.01 eV at +1 and +0.02 eV at −1. HSE06 wasn't run in that cell, and its energies at those charges are given the same changes.", "As the Fermi level rises through the gap, the defect's charge goes from +1 to −1. (+1/−1) lies 1.76 eV above the valence-band top and 0.31 eV below the conduction-band bottom. It takes more than one electron at once (negative U), and there the charge 0 lies 0.23 eV higher by a hydrogen-like estimate.", "Counting from the valence-band top, the study from r²SCAN+rVV10's energies, in HSE06's gap of 2.00 eV on r²SCAN's structure, has (+1/−1) at 1.60 eV.", "At a charge of +1, it has 3 Se at 2.40 to 2.51 Å and 1 As at 2.42 Å. At a charge of −1, it has 1 As at 2.35 Å and 3 Se at 2.38 to 2.70 Å, and one Se atom has moved 0.8 Å away from it.", "At a charge of +3 it can rearrange, but the best such structure that was found misses being stable by 0.53 eV where it comes nearest: it has 6 Se at 2.44 to 2.95 Å.", "The defect's own relaxation in HSE06 gained 0.03 eV at +3, 0.03 eV at +2, 0.03 eV at +1 and 0.04 eV at −1.", "At a charge of +1 and −1 at least one starting structure didn't settle, or rearranged the whole cell, and is left out. Where Cu has a partly filled d or f shell, its levels are less sure, since its starting structures and spins come from semilocal functionals, and a hybrid too can misplace such a shell.", "The functionals r²SCAN+rVV10, HSE06 and DD-RSH-CAM agree that this defect can turn positive (a donor level) or negative (an acceptor level), but not on its charges: in r²SCAN+rVV10 and HSE06 it is stable at a charge of +1 and −1; in DD-RSH-CAM at +2, +1 and −1. A level counts here however deep it is, and needn't dope the crystal. The one level that can be compared is (+1/−1): r²SCAN+rVV10, HSE06 and DD-RSH-CAM put it 80%, 85% and 84% of the way up their gaps, and differ by 5% of the gap. These results aren't independent: each hybrid starts from r²SCAN+rVV10's structures and spins and tries no other charge, and r²SCAN+rVV10 takes HSE06's band edges."]}, "run_times": {"this_property": ["Our DFT code, r²SCAN single point (20 atoms, 20 k-points): 11 s on 4 vCPUs (AMD EPYC).", "Our DFT code, r²SCAN single point (20 atoms, 84 k-points): 28 s on 16 vCPUs (Intel Xeon).", "Our DFT code, r²SCAN single point with band energies, 4 runs (20 atoms): from 7 s (48 k-points, bands at 4 k-points) to 19 s (20 k-points, bands at 61 k-points) on 16 vCPUs, summing to 57 s.", "Our DFT code, HSE06 single point with band energies (20 atoms, 24 k-points, bands at 6 k-points): 3.5 min on 32 vCPUs (AMD EPYC).", "Our DFT code, r²SCAN DFPT Γ-point phonons, permittivity and Born charges with their ground state (20 atoms, 45 k-points, 140-point k-mesh for the density and further k-points of its own for the field's response): 4.2 min on 16 vCPUs (AMD EPYC).", "pydefect, finite-size charge corrections, 70 runs: 2 to 4 s each on 4 vCPUs (AMD EPYC), summing to 3.3 min.", "Its runs, timed or not, include those on the perfect crystal, and the semilocal search for the defect's structures."]}}